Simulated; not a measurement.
{"material": "Imm2 Cu₂SnTe₃(101) on I4/mcm CuAl₂(110)", "family": "joints between two conductors", "design": {"substrate": "CuAl2", "film": "Cu2SnTe3", "fit": 1}, "method": "One abrupt interface between two stoichiometric slabs in vacuum, at 0 K, with the film strained to the substrate. Each crystal was relaxed beforehand in r²SCAN+rVV10 in VASP. The learned potential PET-MAD ranked its faces and endings, and with D3 chose the arrangement, and but for a ferromagnet set the film's thinning and inner displacements and each slab's far face, which DFT holds as they are. r²SCAN+rVV10 in our DFT code (PAW, 480 eV, dipole correction) relaxed up to 6 Å on each side of the interface, and the same atoms of each slab alone, for up to three pairs of endings. The values are those of the pair with the highest work of separation less what its two cuts cost in the potential.", "check_against_measurements": {"summary": "The works were compared with published values for 30 pairs. The 6 pairs of solid elements, whose values rest on estimated surface energies, were 0.27 J/m² off (root mean square), but the 24 of a metal on a carbide, nitride or boride, mostly measured as liquid drops and then raised by 28% (the median by which the solid metals' calculated surface energies exceed their liquids' measured surface tensions), were 1.3 J/m² too high on average, and their differences hardly beat predicting none (1.15 against 1.26 J/m²). The work functions of 41 faces, nearly all of elements, were 0.31 eV off, and 0.11 eV too low on average. Works between other compounds, and the distance, are unchecked. About a fifth of the library was added after this comparison: most of its magnets, ordered alloys and semimetals, every crystal of over 24 atoms, and those with Pr, Nd or a noble gas.", "properties": {"work of separation": {"bar": "missed, with an error in a change of 1.18 J/m², against a bar of 0.45 and 1.44 for predicting no change", "least_change_taken_as_resolved": "1.45 J/m²"}, "contact potential": {"bar": "missed, with an error in a change of 0.41 eV, against a bar of 0.30 and 0.82 for predicting no change", "least_change_taken_as_resolved": "0.45 eV"}}}, "known_limit": "Where a line on other endings gives only their values, their warnings weren't printed. Such an ending may have a field, charge in its bands, next to no gap or rearranged atoms, as about half of those in a test of junctions did.", "warnings": ["Nothing tests whether the two crystals would react, or whether this interface could be grown. Other faces, endings or oxygen contents can give very different values."], "caution": "Some of these results are doubtful; see the notes after them.", "substrate": {"formula": "CuAl2", "space_group": "I4/mcm", "lattice_lengths_A": [5.99, 5.99, 4.791], "face": "(110)", "cells_in_the_ending": 1, "outer_planes_before_relaxing": "Al, Cu₂ at 0.8 Å, Al at 1.5 Å, Al₂ at 2.9 Å", "bare_work_function_eV": 4.48}, "film": {"formula": "Cu2SnTe3", "space_group": "Imm2", "lattice_lengths_A": [4.349, 12.919, 6.039], "face": "(101)", "cells_in_the_ending": 1, "outer_planes_before_relaxing": "Cu₂Sn, Te₃ at 0.9 Å", "bare_work_function_eV": 4.39}, "fit": "3 cells of Cu₂SnTe₃(101) on 7 of CuAl₂(110), with [3-1-3] along [1-1-5], in 142.1 Å² and 198 atoms; the film is strained by +0.2% and −1.7% in the plane and +0.7% along its normal", "values": {"work_of_separation_J_per_m2": 1.17, "shortest_distance_across_A": 2.42, "contact_potential_eV": -0.09}, "standard_errors": {}, "definitions": {"work_of_separation_J_per_m2": "The energy to part the interface into two relaxed slabs, with the film still strained.", "shortest_distance_across_A": "The shortest distance between an atom of the substrate and one of the film.", "contact_potential_eV": "The film's work function less the substrate's, on the bare faces that join."}, "search": ["the learned potential PET-MAD, with D3's dispersion, relaxed 32 placings of 2 pairs of endings, and has a work of separation of 1.28 J/m² for this one", "CuAl₂ ends, before relaxing and in one cell of its face, in Al, Cu₂ at 0.8 Å, Al at 1.5 Å, Al₂ at 2.9 Å", "Cu₂SnTe₃ ends, before relaxing and in one cell of its face, in Cu₂Sn, Te₃ at 0.9 Å"], "other_endings": ["in the same DFT with CuAl₂ ending in Al₂, Al at 1.3 Å, Cu₂ at 2.1 Å, Al at 2.9 Å, which ranks 0.04 J/m² behind: contact potential −0.14 eV and work of separation 1.13 J/m²"], "bonding": "shortest distance across 2.42 Å (Cu–Al, the film's atom first); contacts within 1.17 times their covalent radii and 0.7 Å of both atoms' shortest: Cu–Al 7.0 per nm² at 2.42–2.83 Å, Cu–Cu 8.4 per nm² at 2.43–3.07 Å, Sn–Cu 3.5 per nm² at 2.58–3.05 Å, Sn–Al 1.4 per nm² at 2.65–2.92 Å, Te–Al 2.1 per nm² at 2.88–2.91 Å, Te–Cu 0.7 per nm² at 3.03 Å", "structure": {"cell_A": [[-11.978, 4.236, 0.0], [-9.582, -8.471, 0.0], [0.0, 0.0, 38.4]], "symbols": "Al Al Al Cu Cu Al Al Al Al Cu Cu Al Al Al Al Cu Cu Al Al Al Al Cu Cu Al Al Al Al Cu Cu Al Al Al Al Cu Cu Al Al Al Al Cu Cu Al Al Al Al Cu Cu Al Al Al Al Cu Cu Al Al Al Al Cu Cu Al Al Al Al Cu Cu Al Al Al Al Cu Cu Al Al Al Al Cu Cu Al Al Al Al Cu Cu Al Al Al Al Cu Cu Al Al Al Al Cu Cu Al Al Al Al Cu Cu Al Al Al Al Cu Cu Al Al Al Al Cu Cu Al Al Al Al Cu Cu Al Al Al Al Cu Cu Al Te Te Te Sn Cu Cu Te Te Te Sn Cu Cu Te Te Te Sn Cu Cu Te Te Te Sn Cu Cu Te Te Te Sn Cu Cu Te Te Te Sn Cu Cu Te Te Te Sn Cu Cu Te Te Te Sn Cu Cu Te Te Te Sn Cu Cu Te Te Te Sn Cu Cu Te Te Te Sn Cu Cu Te Te Te Sn Cu Cu", "substrate_atoms": 126, "positions_from_the_learned_potential_A": [[-11.98, -0.74, 6.92], [-11.99, -3.49, 6.92], [-14.38, -2.11, 8.17], [-10.78, 0.0, 9.06], [-13.18, 0.01, 9.05], [-11.98, -2.11, 9.76], [-14.38, -0.77, 11.15], [-14.38, -3.45, 11.15], [-11.98, -2.12, 12.48], [-13.17, -0.01, 13.23], [-10.78, -0.0, 13.24], [-14.37, -2.12, 13.95], [-11.93, -0.77, 15.36], [-11.97, -3.49, 15.4], [-14.3, -2.19, 16.62], [-13.15, -4.25, 17.6], [-15.57, -4.26, 17.46], [-11.9, -2.08, 18.35], [-19.17, -4.97, 6.92], [-9.59, 0.75, 6.92], [-11.98, 2.12, 8.17], [-17.97, -4.23, 9.06], [-20.37, -4.23, 9.05], [-9.59, 2.12, 9.76], [-11.98, 3.47, 11.15], [-11.98, 0.78, 11.15], [-9.58, 2.12, 12.48], [-20.35, -4.22, 13.26], [-17.97, -4.22, 13.26], [-11.97, 2.12, 13.97], [-19.16, -4.94, 15.38], [-9.59, 0.8, 15.33], [-11.92, 2.09, 16.63], [-10.77, 0.02, 17.51], [-13.14, -0.07, 17.44], [-9.57, 2.15, 17.91], [-7.19, -0.74, 6.92], [-7.2, -3.49, 6.92], [-9.59, -2.11, 8.17], [-5.99, 0.0, 9.06], [-8.39, 0.01, 9.05], [-7.19, -2.11, 9.76], [-9.58, -0.77, 11.15], [-9.59, -3.45, 11.15], [-7.19, -2.12, 12.48], [-8.39, 0.0, 13.23], [-5.99, -0.0, 13.22], [-9.59, -2.11, 14.0], [-7.21, -0.75, 15.29], [-7.19, -3.47, 15.35], [-9.69, -2.09, 16.7], [-8.41, -4.2, 17.42], [-10.79, -4.22, 17.54], [-7.17, -2.04, 17.87], [-14.38, -4.97, 6.92], [-4.8, 0.75, 6.92], [-7.19, 2.12, 8.17], [-13.18, -4.23, 9.06], [-15.57, -4.23, 9.05], [-14.38, -6.35, 9.76], [-16.77, -5.0, 11.15], [-7.19, 0.78, 11.15], [-14.37, -6.35, 12.48], [-15.57, -4.23, 13.25], [-13.17, -4.24, 13.27], [-7.19, 2.12, 13.93], [-14.36, -4.96, 15.38], [-4.79, 0.8, 15.3], [-7.21, 2.13, 16.6], [-6.02, 0.02, 17.31], [-8.4, 0.02, 17.44], [-14.39, -6.42, 17.98], [-2.4, -0.74, 6.92], [-14.38, 0.75, 6.92], [-4.8, -2.11, 8.17], [-1.2, 0.0, 9.06], [-3.6, 0.01, 9.05], [-2.4, -2.11, 9.76], [-4.79, -0.77, 11.15], [-4.79, -3.45, 11.15], [-2.4, -2.12, 12.48], [-3.59, 0.01, 13.25], [-1.19, 0.01, 13.25], [-4.79, -2.12, 13.96], [-2.41, -0.76, 15.32], [-14.36, 0.69, 15.29], [-4.84, -2.16, 16.64], [-15.55, -0.06, 17.41], [-5.98, -4.22, 17.49], [-14.4, 2.04, 17.6], [-9.59, -4.97, 6.92], [-9.59, -7.72, 6.92], [-11.98, -6.35, 8.17], [-8.39, -4.23, 9.06], [-10.78, -4.23, 9.05], [-9.59, -6.35, 9.76], [-11.98, -5.0, 11.15], [-2.4, 0.78, 11.15], [-9.58, -6.35, 12.48], [-10.78, -4.24, 13.26], [-8.4, -4.24, 13.26], [-11.97, -6.35, 14.03], [-9.6, -5.0, 15.39], [-9.59, -7.72, 15.38], [-11.96, -6.39, 16.75], [-1.22, -0.05, 17.45], [-3.65, -0.05, 17.46], [-9.63, -6.37, 18.15], [-16.77, -0.74, 6.92], [-16.78, -3.49, 6.92], [-7.19, -6.35, 8.17], [-15.58, 0.0, 9.06], [-5.99, -4.23, 9.05], [-16.77, -2.11, 9.76], [-7.19, -5.0, 11.15], [-19.17, -3.45, 11.15], [-16.77, -2.12, 12.48], [-6.0, -4.25, 13.25], [-15.58, -0.01, 13.23], [-7.2, -6.35, 14.09], [-16.78, -0.76, 15.34], [-16.77, -3.47, 15.37], [-7.21, -6.34, 16.85], [-17.96, -4.21, 17.54], [-20.38, -4.22, 17.5], [-16.77, -2.09, 18.03], [-7.15, 1.49, 31.48], [-3.22, 0.37, 31.48], [-6.12, -2.55, 31.47], [-13.5, 2.58, 30.68], [-5.52, -0.24, 30.53], [-9.51, 1.17, 30.54], [-11.99, -6.08, 27.98], [-5.67, -0.12, 27.97], [-13.36, 2.6, 27.78], [-4.06, -2.17, 27.06], [-7.94, -0.67, 26.98], [-14.3, -6.44, 27.0], [-14.44, -6.55, 24.45], [-10.51, -7.67, 24.44], [-3.82, -2.11, 24.2], [-11.26, 2.99, 23.48], [-3.21, 0.27, 23.49], [-7.16, 1.52, 23.44], [-7.25, 1.2, 20.92], [-3.23, 0.66, 20.96], [-10.73, 2.91, 20.67], [-16.44, -4.67, 19.86], [-5.3, 0.01, 19.63], [-11.96, -5.78, 19.34], [-14.34, 0.08, 31.48], [-10.41, -1.04, 31.48], [-13.31, -3.96, 31.47], [-8.71, -3.06, 30.68], [-12.71, -1.65, 30.53], [-16.7, -0.24, 30.54], [-9.6, 0.98, 27.98], [-12.86, -1.53, 27.97], [-8.57, -3.04, 27.78], [-11.24, -3.58, 27.06], [-15.13, -2.08, 26.98], [-11.91, 0.62, 27.0], [-12.05, 0.51, 24.45], [-8.12, -0.61, 24.44], [-11.05, -3.54, 24.2], [-6.49, -2.64, 23.42], [-10.41, -1.17, 23.44], [-14.37, 0.13, 23.46], [-14.22, 0.25, 20.91], [-10.63, -1.41, 20.84], [-6.02, -2.56, 20.56], [-1.5, -1.31, 19.95], [-14.34, -1.67, 19.05], [-9.48, 0.59, 19.74], [-9.55, -5.57, 31.48], [-17.6, -2.46, 31.48], [-10.91, 3.1, 31.47], [-15.9, -4.47, 30.68], [-19.89, -3.06, 30.53], [-11.9, -5.89, 30.54], [-16.78, -0.43, 27.98], [-20.04, -2.94, 27.97], [-15.76, -4.46, 27.78], [-18.43, -4.99, 27.06], [-10.33, -7.73, 26.98], [-7.12, -5.03, 27.0], [-7.26, -5.14, 24.45], [-15.3, -2.02, 24.44], [-18.17, -4.96, 24.21], [-13.73, -4.06, 23.41], [-17.59, -2.57, 23.51], [-9.58, -5.51, 23.53], [-9.69, -5.81, 20.95], [-17.71, -2.36, 20.96], [-13.68, -3.88, 20.54], [-8.84, -3.37, 19.83], [-19.83, -3.1, 19.67], [-16.51, -0.32, 19.77]], "relaxed_positions_A": [[-11.98, -0.74, 6.92], [-11.99, -3.49, 6.92], [-14.38, -2.11, 8.17], [-10.78, 0.0, 9.06], [-13.18, 0.01, 9.05], [-11.98, -2.11, 9.76], [-14.38, -0.77, 11.15], [-14.38, -3.45, 11.15], [-11.98, -2.12, 12.48], [-13.17, -0.01, 13.23], [-10.78, 0.0, 13.24], [-14.37, -2.12, 13.94], [-11.93, -0.75, 15.36], [-11.97, -3.49, 15.41], [-14.3, -2.16, 16.6], [-13.14, -4.22, 17.6], [-15.56, -4.25, 17.46], [-11.88, -2.05, 18.33], [-19.17, -4.97, 6.92], [-9.59, 0.75, 6.92], [-11.98, 2.12, 8.17], [-17.97, -4.23, 9.06], [-20.37, -4.23, 9.05], [-9.59, 2.12, 9.76], [-11.98, 3.47, 11.15], [-11.98, 0.78, 11.15], [-9.58, 2.12, 12.48], [-20.35, -4.22, 13.25], [-17.97, -4.21, 13.26], [-11.97, 2.12, 13.99], [-19.16, -4.94, 15.38], [-9.58, 0.78, 15.34], [-11.93, 2.11, 16.64], [-10.76, 0.03, 17.51], [-13.13, -0.06, 17.44], [-9.57, 2.16, 17.96], [-7.19, -0.74, 6.92], [-7.2, -3.49, 6.92], [-9.59, -2.11, 8.17], [-5.99, 0.0, 9.06], [-8.39, 0.01, 9.05], [-7.19, -2.11, 9.76], [-9.58, -0.77, 11.15], [-9.59, -3.45, 11.15], [-7.19, -2.12, 12.48], [-8.39, 0.01, 13.23], [-5.99, -0.0, 13.22], [-9.59, -2.11, 14.0], [-7.21, -0.74, 15.32], [-7.19, -3.46, 15.37], [-9.62, -2.06, 16.7], [-8.38, -4.19, 17.45], [-10.77, -4.18, 17.56], [-7.13, -2.02, 17.96], [-14.38, -4.97, 6.92], [-4.8, 0.75, 6.92], [-7.19, 2.12, 8.17], [-13.18, -4.23, 9.06], [-15.57, -4.23, 9.05], [-14.38, -6.35, 9.76], [-16.77, -5.0, 11.15], [-7.19, 0.78, 11.15], [-14.37, -6.35, 12.48], [-15.57, -4.24, 13.25], [-13.16, -4.24, 13.27], [-7.19, 2.13, 13.95], [-14.35, -4.96, 15.38], [-4.79, 0.79, 15.31], [-7.19, 2.13, 16.6], [-6.01, 0.04, 17.32], [-8.38, 0.04, 17.49], [-14.38, -6.41, 18.03], [-2.4, -0.74, 6.92], [-14.38, 0.75, 6.92], [-4.8, -2.11, 8.17], [-1.2, 0.0, 9.06], [-3.6, 0.01, 9.05], [-2.4, -2.11, 9.76], [-4.79, -0.77, 11.15], [-4.79, -3.45, 11.15], [-2.4, -2.12, 12.48], [-3.58, 0.01, 13.26], [-1.19, 0.01, 13.26], [-4.79, -2.12, 13.96], [-2.39, -0.77, 15.33], [-14.36, 0.69, 15.31], [-4.83, -2.14, 16.63], [-15.55, -0.04, 17.44], [-5.97, -4.2, 17.54], [-14.4, 2.06, 17.65], [-9.59, -4.97, 6.92], [-9.59, -7.72, 6.92], [-11.98, -6.35, 8.17], [-8.39, -4.23, 9.06], [-10.78, -4.23, 9.05], [-9.59, -6.35, 9.76], [-11.98, -5.0, 11.15], [-2.4, 0.78, 11.15], [-9.58, -6.35, 12.48], [-10.78, -4.24, 13.26], [-8.39, -4.24, 13.27], [-11.97, -6.35, 14.04], [-9.6, -4.98, 15.41], [-9.57, -7.71, 15.38], [-11.96, -6.36, 16.76], [-1.22, -0.02, 17.47], [-3.64, -0.04, 17.45], [-9.62, -6.36, 18.17], [-16.77, -0.74, 6.92], [-16.78, -3.49, 6.92], [-7.19, -6.35, 8.17], [-15.58, 0.0, 9.06], [-5.99, -4.23, 9.05], [-16.77, -2.11, 9.76], [-7.19, -5.0, 11.15], [-19.17, -3.45, 11.15], [-16.77, -2.12, 12.48], [-6.0, -4.25, 13.26], [-15.58, -0.01, 13.23], [-7.19, -6.35, 14.09], [-16.78, -0.76, 15.36], [-16.76, -3.48, 15.37], [-7.2, -6.33, 16.85], [-17.96, -4.22, 17.55], [-20.39, -4.21, 17.51], [-16.75, -2.09, 18.02], [-7.19, 1.47, 31.54], [-3.26, 0.35, 31.54], [-6.16, -2.57, 31.53], [-13.53, 2.56, 30.74], [-5.55, -0.26, 30.59], [-9.54, 1.15, 30.6], [-12.03, -6.1, 28.04], [-5.7, -0.14, 28.03], [-13.4, 2.58, 27.83], [-4.09, -2.19, 27.12], [-7.97, -0.69, 27.04], [-14.34, -6.46, 27.06], [-14.48, -6.57, 24.51], [-10.55, -7.69, 24.5], [-3.85, -2.13, 24.25], [-11.29, 2.97, 23.56], [-3.25, 0.25, 23.54], [-7.2, 1.5, 23.5], [-7.28, 1.18, 20.96], [-3.23, 0.63, 21.01], [-10.8, 2.91, 20.72], [-16.49, -4.71, 19.85], [-5.32, 0.01, 19.65], [-11.97, -5.75, 19.35], [-14.37, 0.06, 31.54], [-10.44, -1.06, 31.54], [-13.34, -3.98, 31.53], [-8.74, -3.08, 30.74], [-12.74, -1.67, 30.59], [-16.73, -0.26, 30.6], [-9.63, 0.96, 28.04], [-12.89, -1.55, 28.03], [-8.61, -3.07, 27.83], [-11.28, -3.6, 27.12], [-15.16, -2.1, 27.04], [-11.94, 0.6, 27.06], [-12.08, 0.49, 24.51], [-8.15, -0.63, 24.5], [-11.06, -3.56, 24.26], [-6.52, -2.66, 23.46], [-10.44, -1.19, 23.51], [-14.41, 0.1, 23.54], [-14.22, 0.16, 21.0], [-10.67, -1.42, 20.9], [-6.02, -2.63, 20.56], [-1.57, -1.4, 20.04], [-14.32, -1.7, 19.03], [-9.51, 0.55, 19.77], [-9.58, -5.59, 31.54], [-17.63, -2.48, 31.54], [-10.95, 3.08, 31.53], [-15.93, -4.5, 30.74], [-19.93, -3.08, 30.59], [-11.94, -5.91, 30.6], [-16.82, -0.46, 28.04], [-20.08, -2.96, 28.03], [-15.79, -4.48, 27.83], [-18.46, -5.02, 27.12], [-10.37, -7.75, 27.04], [-7.15, -5.05, 27.06], [-7.29, -5.16, 24.51], [-15.34, -2.05, 24.5], [-18.19, -4.97, 24.27], [-13.74, -4.08, 23.47], [-17.62, -2.59, 23.56], [-9.61, -5.55, 23.58], [-9.72, -5.81, 20.99], [-17.72, -2.42, 21.0], [-13.73, -3.95, 20.57], [-8.91, -3.38, 19.84], [-19.86, -3.14, 19.71], [-16.49, -0.4, 19.81]], "largest_force_eV_per_A": 0.039}, "notes_on_the_results": {"warnings": ["The interface has rearranged, moving an atom of Cu in Cu₂SnTe₃ by 1.7 Å. The work includes that, and another search could end elsewhere."]}, "run_times": ["structure search with the learned potential PET-MAD and D3 (198 atoms): 279 s on 16 vCPUs (AMD EPYC).", "r²SCAN+rVV10 relaxation of a slab in our DFT code, 5 runs (72 to 198 atoms): 50 to 1,067 s each on 16 vCPUs (AMD EPYC, Intel Xeon).", "r²SCAN+rVV10 single point of a slab in our DFT code, 2 runs (198 atoms): 341 to 422 s each on 60 vCPUs (AMD EPYC).", "r²SCAN+rVV10 single point of a slab in our DFT code, 3 runs (72 to 126 atoms): 172 to 207 s each on 16 vCPUs (AMD EPYC, Intel Xeon)."]}